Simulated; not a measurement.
{"formula": "KCaF3", "space_group": "Pnma", "property": "Bader charges", "method": {"name": "r²SCAN, with Bader's analysis of the density", "program": "our DFT code", "known_error": "In our tests on over 100 crystals, our DFT code's and VASP's mean charges of an element differed by 0.01 e in the median, and by about 0.3 e at most, in perchlorates, where our DFT code's match a calculation with all the electrons."}, "notes": ["A Bader charge is not an oxidation state: in a salt it's usually smaller, and in an alloy it also counts how the atoms share the space.", "Our own script averages the atoms' charges, and gives any maximum of the density on a bond between two like atoms of a non-metal or metalloid to those atoms.", "The remaining notes are on the crystal's structure and ground state.", "The gap of a halide in r²SCAN is typically 25 to 35% too narrow, by our tests."], "caution": "The crystal's structure or ground state is in some doubt; see the notes after the results.", "values": {"mean_charges_e": {"K": 0.89, "Ca": 1.66, "F": -0.85}, "mean_basin_volumes_Å3": {"K": 19.6, "Ca": 11.5, "F": 17.2}}, "structure": {"cell": {"a": 6.227, "b": 8.693, "c": 6.114}, "sites": [["K", "4c", 0.0423, 0.25, 0.489], ["Ca", "4a", 0, 0, 0], ["F", "4c", 0.4718, 0.25, 0.5835], ["F", "8d", 0.2098, 0.5445, 0.7083]], "relaxed_in": "r²SCAN", "starting_structure": "a calculated one from the Materials Project"}, "ground_state": {"method": "r²SCAN", "program": "our DFT code", "energy_above_hull_meV_per_atom": 1, "magnetic_order": "none"}, "notes_on_the_results": {"notes": ["The remaining notes are on the crystal's structure and ground state.", "The crystal's relaxation began in space group P2_1/m with 20 atoms in the primitive cell, and ended within 0.03 Å of the higher symmetry of space group Pnma.", "Learned potentials relaxed some other structures of this formula and put them higher, and DFT didn't calculate them, so one may still be lower."]}, "run_times": {"this_property": ["Our DFT code, r²SCAN single point with Bader charges (20 atoms, 108 k-points): 9 s on 16 vCPUs (AMD EPYC)."]}}